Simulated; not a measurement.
{"formula": "Cs4PbBr6", "space_group": "R-3c", "property": "the electronic and static permittivities, Born charges and optical vibrations at Γ", "method": {"name": "the dielectric response, starting from the crystal as relaxed in LDA", "program": "our DFT code", "run_in": "LDA", "as_run": ["Our DFT code calculated the response to a field and the vibrations at Γ by perturbation theory in LDA, for the relaxed crystal."], "by_quantity": ["birefringence: LDA, of the electrons alone, at long wavelengths; in size", "refractive index: LDA, of the electrons alone, at long wavelengths"], "in_general": "Perturbation theory gives the electronic permittivity and, except in most magnets, the Born charges. Where it can't take the ground state's functional, another stands in. Harmonic vibrations give the ions' part. Against measurements, r²SCAN's electronic permittivity was typically 5% off (HSE06's 2%), at worst 31% high or 66% low, and the top frequency 3%. Across 120 crystals, r²SCAN's static permittivity was typically 4% off below 20, and 21% above. Our DFT code gives the electrons' response and force constants. A repeat uses VASP. Our own scripts take slopes where runs give only forces or Berry phases, impose symmetry and sum rules, find the modes, and apply Gonze and Lee's formulas."}, "notes": ["Our DFT code calculated the response to a field and the vibrations at Γ by perturbation theory in LDA, for the relaxed crystal."], "structure": {"cell": {"a": 13.218, "c": 16.797}, "sites": [["Cs", "6a", 0, 0, 0.25], ["Cs", "18e", 0.3775, 0, 0.25], ["Pb", "6b", 0, 0, 0], ["Br", "36f", 0.0298, 0.1967, 0.3971]], "relaxed_in": "LDA", "starting_structure": "a measured one from the Crystallography Open Database"}, "values": {"electronic_permittivity": 3.44, "static_permittivity": 7.4, "refractive_index": 1.856, "birefringence": 0.011, "lowest_optical_vibration_at_Γ_in_cm⁻¹": 22, "highest_vibration_at_Γ_without_the_longitudinal_shift_in_cm⁻¹": 129, "highest_vibration_at_Γ_with_the_longitudinal_shift_in_cm⁻¹": 135}, "notes_on_the_results": {"notes": ["Electronic permittivity ε∞, with the ions held: 3.43 in the plane of a and b and 3.47 along c, with a mean of 3.44. Well below the gap and above the vibrations, the mean gives a refractive index of 1.856, and the birefringence is 0.011, with the higher index for a field along c.", "Born charges in e, as means over directions: Cs1 +1.24 (principal values +0.96, +0.96 and +1.80), Cs2 +1.30 (principal values +1.09, +1.24 and +1.58), Pb +3.06, Br −1.37 (principal values −2.11, −1.02 and −0.97).", "Static permittivity, with the ions free and the cell held: 7.35 in the plane of a and b and 7.52 along c, with a mean of 7.41. Of the 3.96 that the ions add to the mean, 1.07 comes from the vibration at 94 cm⁻¹ (kinetic energy 58% Br, 28% Cs and 14% Pb), 1.03 from that at 75 cm⁻¹ (53% Br and 42% Cs) and 0.94 from that at 99 cm⁻¹ (51% Br and 45% Pb). The lowest vibration that adds 0.1 or more is at 51 cm⁻¹ (65% Br, 21% Cs and 14% Pb), and adds 0.18. The polar vibrations' mean frequency, weighted by what each adds and taken over inverse squares, is 80 cm⁻¹. That leaves out those under 43 cm⁻¹, which together add only 0.08.", "Optical vibrations at Γ, without the longitudinal shift, run from 22 to 129 cm⁻¹, and number 63. The lowest one's kinetic energy is 66% Cs and 34% Br, and the highest one's 100% Br. With the field that a long polar wave brings, the highest frequency in any direction is 135 cm⁻¹, and that vibration's kinetic energy is 61% Br, 25% Pb and 15% Cs."]}, "run_times": {"this_calculation": ["Our DFT code, LDA DFPT Γ-point phonons, permittivity and Born charges with their ground state (22 atoms, 3×3×3 k-mesh, 3×3×3 k-mesh for the density and further k-points of its own for the field's response): 73 s on 16 vCPUs (Intel Xeon)."]}}